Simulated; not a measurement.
{"material": "amorphous SiO₂/largely crystalline HfO₂ with an oxide layer of 50% Ag and 50% V", "family": "dipole layers between amorphous silica and largely crystalline hafnia", "design": {"dopant": "Ag", "codopant": "V", "share": 50}, "added_cations_1e14_per_cm2": {"Ag": 3.63, "V": 3.63}, "method": "Learned potentials made this structure. NEP89 quenched the two films, and PET-MAD relaxed them, and then, with every mass set to 25 u, melted the middle of the stack at 5000 K, held it at 3200 K for 4.5 ps, cooled it to 1400 K in 9 ps and then to 100 K, and relaxed it. r²SCAN at 500 eV (PAW, Γ point, dipole correction) then relaxed it for up to 12 steps, towards 0.12 eV/Å. Atoms tagged 0 stayed where the potentials put them, and those tagged 2 moved as one body. The undoped stacks' and crystalline oxides' values were calculated beforehand in the DFT code, with the same PAW files. A threshold shift is the vacuum step of a blank, which is the same stack with a layer of HfO₂, less this stack's.", "check_against_measurements": "This method missed its check: for six elements, differences between mean shifts were 0.32 V off, where 0.25 was allowed and predicting no change gives 0.44. That supports a large change's direction, and not its size. The other quantities are unchecked. No measured shift was compared for Ag. No measured shift was compared for V.", "limits": "There is no silicon channel, gate metal or fixed charge, and the layer was put at the interface by hand. The potentials have no explicit long-range electrostatics. PET-MAD's energies favour large dipoles more than r²SCAN's do, so it probably exaggerates differences between layers. The slab's free faces can set its gap. The melt's height is fixed by an assumed volume for each oxide, which the added thickness mostly repeats.", "note": "This is one small glass. Its step scatters from glass to glass by 0.6 to 1.2 V, depending on the layer, so only the mean of many is a prediction. A state's shares are as the DFT code divides it among the atoms, and another division would give other shares.", "zero_of_the_shifts": "The blank only adds HfO₂ to HfO₂, which should shift nothing, yet its vacuum step lies 0.26 ± 0.05 V from that of the stack with no layer, for an unknown cause. So the zero of these shifts is unsure by about that much, and those from the blank were mostly more negative than the measured ones.", "threshold_shift_of_all_cells_V": {"mean": -0.588, "standard_error": 0.077, "cells": 123, "mean_from_the_stack_with_no_layer": -0.32}, "r2SCAN": {"vacuum_step_hafnia_less_silica_eV": -1.259, "slab_gap_eV": 1.034, "highest_filled_state_shares": {"Si": 0.01, "O": 0.33, "Hf": 0.03, "V": 0.02, "Ag": 0.61}, "lowest_empty_state_shares": {"Si": 0.01, "O": 0.23, "Hf": 0.01, "V": 0.74, "Ag": 0.0}, "threshold_shift_V": -0.347, "largest_force_left_eV_per_angstrom": 0.095, "dopants": {"Ag": {"effective_coordination_number": 2.53, "oxygen_bond_angstrom": 2.243, "share_of_its_oxygens_on_Si": 0.12, "share_of_its_oxygens_on_Hf": 0.75}, "V": {"effective_coordination_number": 3.7, "oxygen_bond_angstrom": 1.735, "share_of_its_oxygens_on_Si": 0.44, "share_of_its_oxygens_on_Hf": 0.31}}, "Si_O_Si_bridges": 43, "oxygens_on_one_Si": 10, "O_O_bonds": 0}, "structure_from_the_learned_potentials": {"cell_angstrom": [10.5, 10.5, 29.0], "elements": "Si Si O O Si O O Si O Si Si Si O O O O Si Si O O O O Si O O O O O Si O Si O O O O O Si O Si O Si O O O O O O O O O Si O Si Si Si Si O Si O O O O O Si Si O O O O O O Si O Hf O Hf O O O O O O O O O Hf O Hf Hf O O O O O O Hf Hf O Hf Hf O O O O O O Hf Hf O Hf Hf Hf O O Hf O Hf O O Hf O Hf O O Hf Hf O Hf O O O O O O Hf O O O O Hf O Hf O O V O O Ag O O V O O Ag Ag O O O V O O O Ag V", "tags": "01100001000110100010110101011010010101101011100000010111000111101101010122212111112121121221121211112112222111212221222222221211222111221122111111111111111111111111", "positions_angstrom": [[4.136, 7.156, 6.233], [8.006, 8.269, 13.281], [7.556, 3.709, 11.137], [8.192, 3.64, 8.551], [0.783, 10.255, 5.885], [3.46, 0.611, 8.917], [5.888, 6.121, 8.452], [4.014, 6.324, 11.524], [10.328, 5.417, 7.83], [1.398, 2.364, 6.378], [1.23, 7.497, 5.804], [5.053, 7.53, 14.066], [8.006, 7.535, 11.781], [1.045, 3.868, 5.954], [2.742, 2.76, 10.14], [9.166, 0.664, 8.75], [3.33, 0.616, 7.31], [4.938, 7.411, 8.848], [4.92, 6.484, 12.836], [4.761, 0.127, 6.77], [1.667, 2.723, 15.833], [6.228, 3.961, 16.843], [5.347, 4.935, 7.43], [4.738, 2.42, 15.164], [4.253, 4.158, 8.339], [6.591, 7.975, 14.042], [7.31, 9.97, 6.986], [1.282, 6.187, 9.765], [9.194, 6.942, 10.873], [4.71, 5.647, 6.114], [8.727, 3.886, 10.044], [0.608, 2.029, 7.76], [0.932, 1.259, 5.25], [1.046, 0.778, 10.04], [3.703, 7.352, 7.792], [4.069, 4.845, 10.911], [5.804, 9.42, 7.054], [5.341, 2.695, 10.127], [4.614, 3.563, 14.004], [8.168, 1.87, 6.604], [10.428, 1.591, 9.185], [9.794, 10.191, 6.481], [7.909, 7.037, 19.419], [6.965, 1.243, 11.478], [2.525, 6.664, 12.025], [0.265, 6.257, 5.361], [1.03, 7.616, 7.434], [5.348, 8.243, 5.986], [2.071, 10.156, 6.903], [5.714, 8.797, 8.558], [7.937, 3.423, 6.978], [9.955, 2.826, 10.133], [8.584, 0.428, 7.228], [2.622, 1.131, 10.208], [4.065, 3.641, 9.846], [1.193, 6.013, 11.39], [6.418, 3.913, 6.801], [10.377, 4.962, 6.268], [2.784, 7.264, 5.376], [4.428, 7.331, 10.35], [10.486, 6.988, 11.864], [8.063, 9.863, 12.954], [5.604, 0.425, 13.49], [0.256, 6.779, 8.598], [6.33, 2.721, 11.388], [9.116, 5.402, 10.39], [2.973, 2.084, 6.68], [9.608, 7.625, 9.418], [0.846, 8.879, 5.034], [10.288, 5.173, 17.94], [8.918, 4.305, 6.023], [7.163, 0.671, 12.973], [3.723, 0.28, 23.902], [10.343, 7.278, 22.439], [6.209, 2.028, 22.138], [6.109, 3.663, 18.838], [6.207, 5.527, 22.146], [5.015, 7.479, 20.32], [10.145, 9.348, 18.154], [4.75, 3.565, 20.26], [2.249, 2.246, 18.446], [7.741, 1.827, 13.906], [0.958, 9.026, 22.146], [0.347, 4.568, 14.761], [0.956, 5.529, 22.152], [5.983, 0.238, 18.075], [9.207, 7.94, 14.255], [2.43, 2.029, 23.53], [3.253, 1.822, 16.629], [8.972, 3.777, 23.907], [8.933, 2.033, 21.943], [0.995, 4.53, 12.053], [4.864, 0.217, 20.106], [3.686, 2.035, 21.946], [7.152, 7.699, 16.985], [10.343, 3.778, 22.436], [0.896, 0.455, 18.513], [10.236, 3.762, 20.352], [8.952, 2.25, 19.81], [3.575, 1.841, 19.877], [6.208, 9.027, 22.143], [1.971, 0.167, 16.838], [5.066, 8.812, 18.121], [3.684, 9.026, 21.95], [3.721, 3.777, 23.905], [8.93, 5.527, 21.95], [2.429, 5.527, 23.535], [3.773, 8.886, 19.815], [4.776, 2.042, 18.139], [9.036, 8.907, 19.781], [2.429, 9.026, 23.534], [9.395, 5.534, 19.739], [8.972, 0.28, 23.897], [8.97, 7.278, 23.909], [7.678, 9.026, 23.531], [7.872, 4.178, 19.555], [10.346, 0.278, 22.43], [6.531, 3.776, 23.956], [3.68, 5.527, 21.949], [7.68, 2.029, 23.527], [3.72, 7.277, 23.904], [5.096, 0.278, 22.432], [6.533, 0.28, 23.956], [1.28, 3.776, 23.962], [3.235, 8.904, 16.482], [7.678, 5.526, 23.534], [4.412, 0.076, 16.526], [0.044, 3.608, 16.679], [1.283, 0.279, 23.957], [1.28, 7.28, 23.966], [6.53, 7.278, 23.959], [9.889, 0.36, 20.23], [10.115, 2.046, 18.143], [10.267, 7.302, 20.301], [5.092, 3.777, 22.431], [8.932, 9.024, 21.948], [2.304, 0.109, 19.903], [3.638, 4.654, 16.78], [0.958, 2.03, 22.143], [5.093, 7.276, 22.433], [2.583, 8.291, 18.27], [7.069, 2.411, 15.65], [8.767, 3.224, 16.099], [5.356, 9.375, 11.455], [6.472, 7.546, 18.421], [7.276, 9.446, 19.051], [5.488, 3.167, 12.704], [0.834, 7.083, 17.504], [1.726, 8.528, 15.321], [7.133, 0.736, 16.572], [5.015, 5.366, 16.41], [5.38, 4.838, 14.713], [3.073, 3.854, 13.65], [9.374, 8.795, 16.19], [0.66, 6.751, 14.662], [0.779, 2.105, 13.407], [4.547, 7.141, 15.612], [4.033, 8.797, 13.754], [1.284, 3.636, 13.605], [7.107, 1.836, 19.095], [3.192, 0.514, 11.612], [5.591, 5.945, 18.108], [0.741, 10.386, 14.428], [4.442, 10.054, 12.521]]}, "structure_after_r2SCAN": {"cell_angstrom": [10.5, 10.5, 29.0], "elements": "Si Si O O Si O O Si O Si Si Si O O O O Si Si O O O O Si O O O O O Si O Si O O O O O Si O Si O Si O O O O O O O O O Si O Si Si Si Si O Si O O O O O Si Si O O O O O O Si O Hf O Hf O O O O O O O O O Hf O Hf Hf O O O O O O Hf Hf O Hf Hf O O O O O O Hf Hf O Hf Hf Hf O O Hf O Hf O O Hf O Hf O O Hf Hf O Hf O O O O O O Hf O O O O Hf O Hf O O V O O Ag O O V O O Ag Ag O O O V O O O Ag V", "tags": "01100001000110100010110101011010010101101011100000010111000111101101010122212111112121121221121211112112222111212221222222221211222111221122111111111111111111111111", "positions_angstrom": [[4.136, 7.156, 6.233], [8.148, 8.255, 13.254], [7.621, 3.697, 11.116], [8.192, 3.64, 8.551], [0.783, 10.255, 5.885], [3.46, 0.611, 8.917], [5.888, 6.121, 8.452], [4.078, 6.308, 11.513], [10.328, 5.417, 7.83], [1.398, 2.364, 6.378], [1.23, 7.497, 5.804], [5.205, 7.535, 13.997], [8.07, 7.497, 11.778], [1.045, 3.868, 5.954], [2.796, 2.748, 10.173], [9.166, 0.664, 8.75], [3.33, 0.616, 7.31], [4.938, 7.411, 8.848], [5.022, 6.478, 12.794], [4.761, 0.127, 6.77], [1.922, 2.763, 15.698], [6.53, 3.982, 16.713], [5.347, 4.935, 7.43], [4.946, 2.442, 15.065], [4.253, 4.158, 8.339], [6.731, 7.984, 14.009], [7.31, 9.97, 6.986], [1.328, 6.204, 9.731], [9.252, 6.92, 10.87], [4.71, 5.647, 6.114], [8.781, 3.88, 10.021], [0.608, 2.029, 7.76], [0.932, 1.259, 5.25], [1.069, 0.767, 10.044], [3.703, 7.352, 7.792], [4.154, 4.835, 10.899], [5.804, 9.42, 7.054], [5.407, 2.678, 10.049], [4.786, 3.587, 13.922], [8.168, 1.87, 6.604], [10.447, 1.569, 9.18], [9.794, 10.191, 6.481], [8.219, 7.056, 19.265], [7.054, 1.199, 11.345], [2.593, 6.662, 12.016], [0.265, 6.257, 5.361], [1.03, 7.616, 7.434], [5.348, 8.243, 5.986], [2.071, 10.156, 6.903], [5.714, 8.797, 8.558], [7.937, 3.423, 6.978], [9.999, 2.82, 10.115], [8.584, 0.428, 7.228], [2.645, 1.123, 10.218], [4.114, 3.623, 9.842], [1.269, 6.022, 11.353], [6.418, 3.913, 6.801], [10.377, 4.962, 6.268], [2.784, 7.264, 5.376], [4.441, 7.343, 10.35], [10.558, 6.973, 11.838], [8.201, 9.839, 12.872], [5.758, 0.417, 13.393], [0.256, 6.779, 8.598], [6.413, 2.681, 11.295], [9.184, 5.386, 10.375], [2.973, 2.084, 6.68], [9.619, 7.622, 9.416], [0.846, 8.879, 5.034], [10.543, 5.172, 17.802], [8.918, 4.305, 6.023], [7.312, 0.652, 12.844], [4.046, 0.285, 23.752], [10.666, 7.282, 22.289], [6.532, 2.033, 21.989], [6.414, 3.665, 18.706], [6.53, 5.532, 21.996], [5.344, 7.502, 20.16], [10.462, 9.334, 18.03], [5.071, 3.569, 20.13], [2.517, 2.271, 18.341], [7.914, 1.85, 13.709], [1.281, 9.031, 21.997], [0.551, 4.628, 14.672], [1.278, 5.534, 22.002], [6.279, 0.26, 17.93], [9.363, 7.893, 14.198], [2.753, 2.034, 23.381], [3.506, 1.861, 16.527], [9.294, 3.782, 23.758], [9.255, 2.038, 21.793], [1.12, 4.528, 11.99], [5.183, 0.23, 19.96], [4.008, 2.04, 21.797], [7.431, 7.645, 16.836], [10.666, 3.783, 22.286], [1.182, 0.467, 18.401], [10.541, 3.766, 20.206], [9.248, 2.264, 19.673], [3.881, 1.857, 19.74], [6.531, 9.032, 21.994], [2.207, 0.213, 16.696], [5.372, 8.829, 17.966], [4.006, 9.031, 21.8], [4.044, 3.782, 23.755], [9.252, 5.532, 21.801], [2.752, 5.532, 23.386], [4.095, 8.899, 19.663], [5.058, 2.07, 18.009], [9.335, 8.9, 19.633], [2.752, 9.031, 23.384], [9.683, 5.538, 19.61], [9.294, 0.285, 23.748], [9.293, 7.283, 23.759], [8.001, 9.031, 23.382], [8.178, 4.17, 19.414], [10.669, 0.283, 22.28], [6.853, 3.781, 23.807], [4.003, 5.532, 21.799], [8.003, 2.034, 23.378], [4.043, 7.282, 23.754], [5.419, 0.283, 22.283], [6.856, 0.285, 23.807], [1.603, 3.781, 23.813], [3.456, 8.948, 16.321], [8.001, 5.531, 23.384], [4.647, 0.104, 16.434], [0.295, 3.598, 16.558], [1.606, 0.284, 23.807], [1.603, 7.285, 23.817], [6.853, 7.283, 23.81], [10.204, 0.365, 20.087], [10.396, 2.052, 18.009], [10.575, 7.304, 20.154], [5.415, 3.782, 22.282], [9.255, 9.029, 21.799], [2.632, 0.117, 19.753], [3.928, 4.622, 16.713], [1.281, 2.034, 21.994], [5.416, 7.28, 22.283], [2.879, 8.313, 18.12], [7.318, 2.448, 15.478], [9.045, 3.184, 15.924], [5.456, 9.382, 11.364], [6.762, 7.573, 18.282], [7.587, 9.452, 18.872], [5.586, 3.122, 12.611], [1.187, 7.021, 17.443], [1.92, 8.619, 15.172], [7.378, 0.782, 16.401], [5.284, 5.37, 16.323], [5.614, 4.835, 14.616], [3.258, 3.942, 13.582], [9.717, 8.756, 16.089], [0.968, 6.774, 14.631], [0.983, 2.128, 13.335], [4.722, 7.126, 15.533], [4.2, 8.813, 13.7], [1.475, 3.667, 13.539], [7.406, 1.844, 18.951], [3.258, 0.495, 11.602], [5.874, 5.946, 17.99], [1.084, 10.551, 14.328], [4.569, 10.064, 12.449]]}, "run_times": ["melt and quench of 2 cells with the learned potential PET-MAD, 64 runs (164 atoms): 2,254 to 5,257 s each on 4 vCPUs (AMD EPYC, Intel Xeon).", "r²SCAN relaxation, 126 runs (164 atoms): 85 to 1,202 s each on 16 vCPUs (AMD EPYC, Intel Xeon).", "HSE06 single point, 4 runs (164 atoms): 884 to 1,703 s each on 16 vCPUs (Intel Xeon)."]}